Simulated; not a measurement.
{"fragment": "CH3CHCH2", "formula": "C3H6", "face": "Mo(321)", "about": "Part of a network of reactions for the thermal atomic layer deposition of Mo on itself. The slab was cut from the crystal at rev-vdW-DF2's lattice (a = 3.149 Å), and is 8.2 Å thick, with its lowest 45% of atoms held. It has narrow (110) terraces, between close-packed steps. In rev-vdW-DF2's tests of this slab with Cl, CO and an adatom, a finer k-mesh than the energies' moved an energy of adsorption by up to 0.02 eV (0.9%), a wider cell (where the site was the same) by 0.010 eV (0.5%), and more held layers by 0.007 eV (0.4%), where the percentages are of those energies' mean size.", "method": "Plane-wave PAW DFT. rev-vdW-DF2 made the structures and vibrations, from starts that learned potentials proposed, and r²SCAN+rVV10, optB88-vdW and RPBE are single points on those structures. optB88-vdW is close kin to rev-vdW-DF2, so their agreement shows little, and RPBE has no dispersion, so it binds large fragments too weakly. A star marks what is adsorbed. Each fragment is alone in its cell on a clean face, where a film that grows is crowded and rough. Energies are electronic, with no zero-point energy unless they say so. The slab is Mo66, with its lowest 30 atoms held, in a cell of 1.11 nm² by 25 Å, with a dipole correction. Its k-mesh is 2×2 shifted for structures and 3×3 for energies, which are extrapolated from a Gaussian smearing of 0.2 eV. Each energy had a search for lower electronic states. rev-vdW-DF2's also tested for a magnet, and the other methods have spin only where it found one. Free molecules and solids were relaxed in rev-vdW-DF2 too, in cells and meshes of their own, and each method has one cutoff for them and the slab. Atoms count as bonded within 1.22 times the sum of their covalent radii plus 0.1 Å, and hollows of different stacking aren't told apart. Wavenumbers are with the slab held still, so by the reduced mass the stretch of a bond to one of its atoms is too low, by up to about half where that atom is much the lighter.", "search": "The learned potential PET-MAD relaxed 112 starts, which were made by docking it at random sites. It then tried 64 changes to the lowest. Another learned potential relaxed 144 more starts. DFT relaxed 6 of the proposed structures.", "known_errors": ["Against 9 binding energies of H, O and small molecules on Ru, Rh and Ir, derived from measurements, the mean absolute error was 0.33 eV (29% of the mean size) in rev-vdW-DF2, 0.49 (43%) in r²SCAN+rVV10, 0.33 (29%) in optB88-vdW and 0.29 (25%) in RPBE. In rev-vdW-DF2, all of them were too strong. RPBE's error is mostly that of NH₃ and two alkanes, which it binds too weakly or not at all. In rev-vdW-DF2, 7 differences between them of over 0.2 eV (0.61 on average) were 25% off, and 100% had the right sign. So rev-vdW-DF2 missed our pass mark (0.2 eV and 25%, with differences under 50% off and 85% right in sign). Trends between faces are barely tested. No measured case had a halogen, a precursor or a large ligand, or was on Mo or a compound.", "A random 75 early fragments were searched again, about three times as hard and from another seed. In rev-vdW-DF2 that found a state over 0.1 eV lower (3% of a mean formation energy) in 6 of them, by at most 0.8 eV. The larger ones among them had had about 50 to 65 starts on PET-MAD, where later ones have 112."], "adsorption_energy_eV": {"reaction": "CH3CHCH2(g) → CH3CHCH2*", "rev-vdW-DF2": -1.77, "r²SCAN+rVV10": -2.04, "optB88-vdW": -1.67, "RPBE": -0.85, "range": "1.19 eV, 75% of their mean size (0.37 eV without RPBE)", "signs": "agree"}, "formation_energy_eV": {"reaction": "3 CH4(g) → CH3CHCH2* + 3 H2(g)", "rev-vdW-DF2": 1.06, "r²SCAN+rVV10": 1.12, "optB88-vdW": 1.13, "RPBE": 2.18, "range": "1.12 eV, 82% of their mean size (0.07 eV without RPBE)", "signs": "agree"}, "desorption": {"about": "Whole, by detailed balance with an ideal gas, assuming that every collision sticks with no barrier, on 15 sites a nm². It may react sooner. The adsorbate's atoms vibrate harmonically on a rigid slab, with imaginary modes and those under 50 cm⁻¹ raised to that, which understates the entropy of what is loosely bound.", "°C": [200, 300, 400], "rev-vdW-DF2_zero_point_change_on_adsorbing_eV": -0.04, "free_energy_of_adsorption_at_10_Pa_eV": {"rev-vdW-DF2": [-0.52, -0.25, 0.02], "r²SCAN+rVV10": [-0.79, -0.52, -0.26], "optB88-vdW": [-0.41, -0.14, 0.12], "RPBE": [0.4, 0.67, 0.93]}, "log10_rate_constant_per_s": {"rev-vdW-DF2": [-1.4, 1.9, 4.1], "r²SCAN+rVV10": [-4.3, -0.5, 2.1], "optB88-vdW": [-0.3, 2.8, 4.9], "RPBE": [8.4, 9.9, 11.0], "range": [12.7, 10.4, 8.9], "range_without_RPBE": [4.0, 3.3, 2.8]}}, "in_rev-vdW-DF2": {"bonded": "C to 2 Mo (×2); H to 1 Mo", "bonds_to_the_slab_Å": {"C1–Mo(s)": [2.28, 2.46], "C4–Mo(s)": [2.19, 2.41], "H5–Mo(s)": [2.17]}, "own_bonds_Å": {"C1–H2": 1.12, "C1–H3": 1.1, "C1–C4": 1.47, "C4–H5": 1.13, "C4–C6": 1.51, "C6–H7": 1.13, "C6–H8": 1.1, "C6–H9": 1.1}, "bader_charge_e": -0.64, "bader_charges_e": {"C1": -0.34, "H2": 0.0, "H3": 0.03, "C4": -0.32, "H5": -0.02, "C6": -0.0, "H7": -0.03, "H8": 0.03, "H9": 0.02}, "work_function_eV": {"clean": 4.45, "with_it": 4.01}, "d_band_centre_of_the_bonded_atoms_when_clean_eV": -0.17, "largest_move_of_a_slab_atom_Å": 0.13, "wavenumbers_cm-1": "74 107 172 198 255 364 402 487 619 828 883 922 956 1012 1071 1138 1229 1348 1365 1377 1441 2581 2658 2724 2926 3004 3029", "poses_and_their_eV_above_it_on_the_structures_mesh": [["C to 2 Mo (×2); H to 1 Mo", 0.0], ["C to 3 Mo (×2); H to 1 Mo (×4); C to 1 Mo", 0.01], ["C to 1 Mo (×2); C to 2 Mo; H to 1 Mo", 0.04], ["C to 2 Mo (×2); H to 1 Mo (×2)", 0.05], ["C to 2 Mo; C to 1 Mo", 0.07], ["C to 3 Mo (×2); H to 1 Mo (×4); C to 1 Mo", 0.16]], "structure_Å": "C1 0.00 0.00 1.62; H2 -0.13 -1.11 1.50; H3 -0.80 0.41 2.25; C4 1.39 0.42 1.88; H5 2.12 -0.42 2.10; C6 1.59 1.67 2.70; H7 1.20 2.59 2.17; H8 2.66 1.88 2.88; H9 1.04 1.65 3.66; Mo(s) -0.22 -0.77 -0.70; Mo(s) 0.73 1.55 0.12; Mo(s) 2.76 -0.31 0.03"}, "run_times": ["a search for a fragment's poses with the learned potential PET-MAD (75 atoms): 380 s on 16 vCPUs (AMD EPYC).", "relaxations with a learned potential, and not DFT (75 atoms): 15 s on one shared H100.", "rev-vdW-DF2 relaxation of a slab, 7 runs (66 to 75 atoms): 29 to 407 s each on 16 vCPUs (AMD EPYC, Intel Xeon).", "rev-vdW-DF2 single point on a slab, with a search for lower electronic states, 4 runs (66 to 75 atoms): 16 to 1,012 s each on 16 vCPUs (AMD EPYC, Intel Xeon).", "r²SCAN+rVV10 single point on a slab, with a search for lower electronic states, 2 runs (66 to 75 atoms): 117 to 646 s each on 16 vCPUs (AMD EPYC, Intel Xeon).", "optB88-vdW single point on a slab, with a search for lower electronic states, 2 runs (66 to 75 atoms): 36 to 59 s each on 16 vCPUs (AMD EPYC, Intel Xeon).", "RPBE single point on a slab, with a search for lower electronic states, 2 runs (66 to 75 atoms): 34 to 44 s each on 16 vCPUs (AMD EPYC).", "rev-vdW-DF2 force constants of an adsorbate by finite differences in the DFT code, 2 runs (75 atoms): 430 to 1,434 s each on 16 vCPUs (AMD EPYC, Intel Xeon)."]}